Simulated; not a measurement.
{"formula": "ScHfTi", "space_group": "P-6m2", "property": "optical response and colour of a metal", "method": {"name": "r²SCAN", "program": "dft", "known_error": "In our tests on 21 metals, its reflectance near 633 nm missed the measured one by 4 percentage points in the median, but by 19 to 28 in copper, TiN and AuAl₂, and in an earlier test by 38 in VN."}, "notes": ["The spectrum is that of independent particles, without local fields or spin–orbit coupling. The free electrons' damping isn't calculated, but taken as 0.1 eV. The transitions between bands are smeared by 0.1 eV, and their lifetimes, which would smooth peaks and dips, are left out.", "A reflectance is a flat surface's at normal incidence, and the colour is that of its mirror reflection in daylight. They and ε are means over polarisations. The film is free-standing and has that mean ε, and the sunlight is AM1.5G. The sphere is far smaller than the wavelength, and a value for a range is a mean over photon energy.", "These are the figures of the magnetic order that is given, and can change much with that order. The plasma energy and colour can be far off if the moments are false.", "The lowest plasmon is taken as the first energy at which ε₁ rises through zero with an ε₂ under 2, or under 5 if that zero is sharp. The strongest peak of energy loss can lie far higher.", "The remaining notes are on the crystal's structure and ground state.", "r²SCAN can give a metal moments that are too large, or that the real one lacks, and can choose the wrong order."], "structure": {"cell": {"a": 4.854, "c": 3.07}, "sites": [["Sc", "1a", 0, 0, 0], ["Hf", "1d", "1/3", "2/3", 0.5], ["Ti", "1e", "2/3", "1/3", 0]], "relaxed_in": "r²SCAN", "starting_structure": "a calculated one from the Alexandria database"}, "values": {"unscreened_plasma_energy_of_free_electrons_eV": 3.33, "least_unscreened_plasma_energy_over_polarisations_eV": 3.04, "polarisation_of_plasmon_and_onset": "along c", "lowest_plasmon_eV": 7.09, "interband_onset_eV": null, "reflectance_percent": {"450 nm": 55, "550 nm": 57, "633 nm": 54, "650 nm": 53}, "permittivity_at_633_nm": {"ε1": 7.9, "ε2": 26}, "interband_ε2": {"0.5 eV": 15, "0.75 eV": 29, "1 eV": 36, "1.25 eV": 24, "1.5 eV": 19, "2 eV": 26, "3 eV": 15, "5 eV": 6.7}, "colour_CIELAB": {"L*": 80, "a*": -2, "b*": 1, "C*": 2}, "sunlight_absorbed_by_an_opaque_piece_percent": 45, "daylight_through_a_10_nm_film_percent": 18, "width_of_hyperbolic_range_eV": 0.0, "absorption_of_a_small_sphere_in_water_um2_per_um3": {"400 to 700 nm": 13, "700 to 1350 nm": 4.9}, "mean_interband_ε2_from_800_to_2500_nm": 26}, "ground_state": {"method": "r²SCAN", "program": "dft", "energy_above_hull_meV_per_atom": 68, "magnetic_order": "ferromagnetic"}, "notes_on_the_results": {"notes": ["The free electrons' plasma energy is 3.33 eV (3.0 across c and 3.9 along c). The plasmon is given for light polarised along c, where the crystal conducts best. That polarisation's ε₁ first rises through zero at 0.95 eV, but with an ε₂ of 16 that is too damped to count as a plasmon. The lowest zero that is sharp, or has little loss, is the plasmon at 7.09 eV. By axis, the lowest plasmons are: 7.38 eV (a zero at 0.49 eV is too damped) across c and 7.09 eV (a zero at 0.95 eV is too damped) along c.", "Up to 8 eV, the mean ε₂ of the transitions between bands has local peaks of 36 at 1.0 eV and 27 at 2.1 eV. For light polarised along c, the ε₂ of the transitions between bands is already over 1 at 0.3 eV, the lowest energy that is looked at, so no onset is given. A clear window, in which it stays under 1 just above the plasmon, is looked for only where the plasmon lies under 5 eV.", "At 633 nm, depending on the polarisation, it reflects 55% across c and 51% along c, a contrast of 4 points.", "The absorption of a small sphere of it in water has no strong, clear peak between 0.5 and 5 eV, but rises to 76 μm² per μm³ by 5 eV. The sphere's plasmon needs ε₁ near −3.5 and a small ε₂.", "From 7.54 eV to 8 eV, the highest that is looked at, ε₁ is negative for one polarisation and positive for another, and that is the widest of several such stretches. But to count as hyperbolic it has to be larger in size than ε₂ in both, and no such range is 0.05 eV wide. Within that stretch it comes nearest at 7.91 eV, where ε is −1.2 + 2.9i across c and 1.5 + 3.9i along c."]}, "run_times": {"this_property": ["r²SCAN single point with independent-particle optics (3 atoms, 4,704 k-points, 59 bands, k·p interpolation between the k-points, spin-polarised): 3.0 min on 4 vCPUs (Intel Xeon)."]}}